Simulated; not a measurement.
{"formula": "La2Co2GaC", "space_group": "Immm", "property": "electric field gradients and quadrupole couplings", "method": {"name": "r²SCAN", "program": "dft", "known_error": "In our tests on 74 crystals, none a known magnet or with a U, 83 quadrupole couplings lay typically 10% from the measured ones, but small ones can be far off, and in four salts with nearly degenerate d orbitals Fe's Mössbauer splittings were mostly 1.6 to 3 times too large."}, "notes": ["The gradients are for atoms at rest. Vzz is the tensor's principal value of largest size. A coupling is the size of eQVzz/h, for the isotope's tabulated quadrupole moment Q (Stone, IAEA, INDC(NDS)-0833, 2021).", "The gradients are those of the magnetic state, whose order, uneven filling of the orbitals or slight distortion can give a site a gradient or an asymmetry that the structure's symmetry forbids. Where it makes a site's atoms differ, the largest is given. An NQR line leaves out the hyperfine field of that order, which would split it."], "caution": "Some of these results are doubtful; see the notes after them.", "structure": {"cell": {"a": 4.203, "b": 6.006, "c": 8.989}, "sites": [["La", "4i", 0, 0, 0.31], ["Co", "4g", 0, 0.2053, 0], ["Ga", "2b", 0, 0.5, 0.5], ["C", "2d", 0.5, 0, 0.5]], "relaxed_in": "r²SCAN", "starting_structure": "a calculated one, made by putting other elements into a structure from the Materials Project or the Crystallography Open Database and relaxing it with the learned potential PET-OMat"}, "values": {"sites": {"La": {"Vzz_1e21_V_per_m2": 12.4, "asymmetry": 0.36, "isotope": "139La", "quadrupole_coupling_size_MHz": 61.6, "highest_NQR_line_MHz": 13.0}, "Co": {"Vzz_1e21_V_per_m2": -3.73, "asymmetry": 0.93, "isotope": "59Co", "quadrupole_coupling_size_MHz": 37.8, "highest_NQR_line_MHz": 7.35}, "Ga": {"Vzz_1e21_V_per_m2": -11.3, "asymmetry": 0.45, "Vzz_axis": "along a", "isotope": "69Ga", "quadrupole_coupling_size_MHz": 46.7, "highest_NQR_line_MHz": 24.1}, "C": {"Vzz_1e21_V_per_m2": -3.13, "asymmetry": 0.02}}}, "ground_state": {"method": "r²SCAN", "program": "dft", "energy_above_hull_meV_per_atom": 0, "magnetic_order": "antiferromagnetic"}, "notes_on_the_results": {"notes": ["By Löwdin's projections, Ga's p orbital along the axis of Vzz holds 1.00 electrons, and the two across it 0.81 each on average. These counts move charge from anions to cations, so they compare only between sites with like neighbours, and to about 0.03 electron. In our tests an imbalance of under 0.2 electron followed the gradient poorly.", "At La, Co and C, a coarser mesh of k-points may change the gradient by up to a quarter, or by 0.04 × 10²¹ V/m² where it is small.", "Where the asymmetry is near 1, Vzz's sign and axis say little.", "The remaining notes are on the crystal's structure and ground state.", "DFT often gives a metal weak moments that the real one lacks, so this one's may not be real."]}, "run_times": {"this_property": ["r²SCAN single point with electric field gradients, 2 runs (12 atoms, spin-polarised): 83 s (384 k-points) and 3.0 min (896 k-points) on 16 vCPUs (AMD EPYC).", "r²SCAN single point (12 atoms, 384 k-points, spin-polarised): 96 s on 16 vCPUs (AMD EPYC).", "Together these used 96 vCPU-minutes."]}}